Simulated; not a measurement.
{"step": "CoI* → Co* + I*", "face": "CoSi(100)", "about": "Part of a network of reactions for the thermal atomic layer deposition of CoSi on itself. The slab was cut from the crystal at rev-vdW-DF2's lattice (a = 4.419 Å), and is 7.5 Å thick, with its lowest 50% of atoms held and Co and Si outermost. In rev-vdW-DF2 it had the lowest surface energy, by only 1 to 3%, of 29 endings of 6 low-index faces that aren't polar, each in its smallest cell, at chemical potentials midway between those of the film's equilibria with its two neighbouring solids. In rev-vdW-DF2's tests of this slab with Cl, CO and an adatom, a finer k-mesh than the energies' moved an energy of adsorption by up to 0.008 eV (0.5%), a wider cell (where the site was the same) by 0.005 eV (0.3%), and more held layers by 0.01 eV (0.7%), where the percentages are of those energies' mean size. The clean slab has no moment in rev-vdW-DF2, but r²SCAN+rVV10 has a magnetic state that is 20 meV an atom lower, which isn't used.", "method": "Plane-wave PAW DFT in our DFT code. rev-vdW-DF2 made the structures and vibrations, from starts that learned potentials proposed, and r²SCAN+rVV10, optB88-vdW and RPBE are single points on those structures. optB88-vdW is close kin to rev-vdW-DF2, so their agreement shows little, and RPBE has no dispersion, so it binds large fragments too weakly. A star marks what is adsorbed. Each fragment is alone in its cell on a clean face, where a film that grows is crowded and rough. Energies are electronic, with no zero-point energy unless they say so. The slab is Co48Si48, with its lowest 48 atoms held, in a cell of 1.17 nm² by 22.5 Å, with a dipole correction. Its k-mesh is 2×2 shifted for structures and 3×3 for energies, which are extrapolated from a Gaussian smearing of 0.2 eV. Each energy had a search for lower electronic states. rev-vdW-DF2's also tested for a magnet, and the other methods have spin only where it found one. Wavenumbers are with the slab held still, so by the reduced mass the stretch of a bond to one of its atoms is too low, by up to about half where that atom is much the lighter. Reactants and products are each at their lowest found, and apart, from runs that aren't among those timed here. Atoms count as bonded within 1.22 times the sum of their covalent radii plus 0.1 Å, and hollows of different stacking aren't told apart.", "search": "The learned potential PET-MAD began 18 scans and 40 guesses with the bonds half made, and refined the lowest, which it also tried at 24 other places. Another learned potential climbed from 32 copies of the lowest tops. DFT tried 3 of the lowest paths, and a lower one may exist. Moves between sites and conformers are taken to be faster than the step. One calculator jumped between all these structures, which is the likely cause of any warning on its trajectory's energy.", "known_errors": ["Against 15 barriers of small molecules on Ru, Rh, Ir and NiAl, derived from measurements (three are those of functionals that match molecular beams, one of them RPBE), the mean absolute error was 0.41 eV (46% of the mean size) in rev-vdW-DF2, 0.50 (55%) in r²SCAN+rVV10, 0.35 (39%) in optB88-vdW and 0.16 (18%) in RPBE. On average rev-vdW-DF2 put the 7 from the gas 0.56 eV (77%) too low, the 5 splittings on the surface 0.29 eV (31%) too low and the 3 recombinations 0.28 eV (22%) too high. In rev-vdW-DF2, 29 differences between them of over 0.2 eV (0.87 on average) were 58% off, and 86% had the right sign. So rev-vdW-DF2 missed our pass mark (0.2 eV and 25%, with differences under 50% off and 85% right in sign). RPBE met it. Trends between faces are barely tested. No measured case had a halogen, a precursor or a large ligand, or was on Mo or a silicide.", "In all 26 whole reactions that were checked against tabulated enthalpies (of metal halides, carbonyls and RuO₄), all four methods put the way from the gaseous precursor to the film too far uphill, by a mean 1.6 to 1.9 eV a molecule (47% to 57% of the mean size). Their spread doesn't show this error, and how it's shared among the steps is unknown.", "A random 162 steps were searched again on PET-MAD alone, about three times as hard and from another seed. In rev-vdW-DF2 its top was over 0.1 eV lower (about 14% of a typical barrier) in 24, and that much higher in 11. Only 10 of the lower ones were converged saddles that lead to the products, and those were at most 0.5 eV lower.", "As a test of the program alone, VASP made r²SCAN+rVV10 single points on the same structures for 1099 steps of smaller fragments without spin. Its barriers differed from our DFT code's by a mean 0.004 eV (0.6% of their mean size), and by at most 0.03."], "outcome": "The top is a saddle that was converged on DFT's forces, with a negative curvature along its mode. DFT relaxations from its two sides gave the structures before and after it. Those could stop at 0.05 eV/Å, so either may be a shelf and no true minimum.", "top_above_the_reactants_eV": {"rev-vdW-DF2": 0.83, "r²SCAN+rVV10": 0.96, "optB88-vdW": 0.8, "RPBE": 0.78, "range": "0.18 eV, 21% of their mean size (0.16 eV without RPBE)"}, "reaction_energy_eV": {"rev-vdW-DF2": 0.77, "r²SCAN+rVV10": 0.88, "optB88-vdW": 0.76, "RPBE": 0.72, "range": "0.16 eV, 20% of their mean size (0.12 eV without RPBE)", "signs": "agree"}, "rates": {"about": "By transition-state theory, at kT/h over the highest in free energy of the top and the two sides, with no tunnelling, diffusion or count of equivalent paths. Where two fragments meet, a constant is per site, and is to be multiplied by both coverages. The adsorbate's atoms vibrate harmonically on a rigid slab, with imaginary modes and those under 50 cm⁻¹ raised to that, which understates the entropy of what is loosely bound.", "°C": [200, 300, 400], "forward": {"rev-vdW-DF2_zero_point_change_to_the_top_eV": -0.01, "rev-vdW-DF2_prefactor_over_the_top_at_300_°C_per_s": "2.4e+12", "log10_rate_constant_per_s": {"rev-vdW-DF2": [3.7, 5.2, 6.3], "r²SCAN+rVV10": [2.3, 4.0, 5.3], "optB88-vdW": [4.0, 5.4, 6.5], "RPBE": [4.2, 5.6, 6.7], "range": [1.9, 1.6, 1.4], "range_without_RPBE": [1.7, 1.4, 1.2]}}, "backward": {"rev-vdW-DF2_zero_point_change_to_the_top_eV": 0.0, "rev-vdW-DF2_prefactor_over_the_top_at_300_°C_per_s": "1.4e+12", "log10_rate_constant_per_s": {"rev-vdW-DF2": [11.6, 11.7, 11.7], "r²SCAN+rVV10": [11.4, 11.5, 11.6], "optB88-vdW": [11.8, 11.9, 11.9], "RPBE": [11.6, 11.7, 11.8], "range": [0.4, 0.4, 0.3], "range_without_RPBE": [0.4, 0.4, 0.3]}}}, "in_rev-vdW-DF2": {"apart": {"CoI*": "Co to 3 Co and 2 Si; I to 1 Co", "Co*": "Co to 3 Co and 2 Si", "I*": "I to 1 Co and 1 Si"}, "along_the_path": {"before": {"eV_against_the_top_on_the_structures_mesh": -0.4, "parting_Co1–I2_Å": 2.61, "bonded": "Co to 2 Co and 2 Si; I to 1 Co and 1 Si"}, "top": {"eV_against_the_top_on_the_structures_mesh": 0.0, "parting_Co1–I2_Å": 4.5, "bonded": "Co to 3 Co and 2 Si; I to 1 Co"}, "after": {"eV_against_the_top_on_the_structures_mesh": -0.06, "parting_Co1–I2_Å": 5.16, "bonded": "Co to 3 Co and 2 Si; I to 1 Co and 1 Si"}}, "at_the_top": {"bonds_to_the_slab_Å": {"Co1–Si(s)": [2.17, 2.21], "Co1–Co(s)": [2.46, 2.6, 2.63], "I2–Co(s)": [2.52]}, "bader_charge_e": -0.55, "bader_charges_e": {"Co1": -0.21, "I2": -0.34}, "work_function_eV": {"clean": 4.79, "with_it": 5.08}, "d_band_centre_of_the_bonded_atoms_when_clean_eV": -1.12, "moment_of_the_cell_μB": 1.94, "largest_move_of_a_slab_atom_Å": 0.22, "wavenumbers_cm-1": "26i 24 85 123 184 227", "structure_Å": "Co1 0.00 0.00 1.06; I2 -4.12 1.04 2.54; Co(s) -1.47 0.22 -0.90; Si(s) 0.72 -0.77 -0.83; Si(s) 0.12 1.99 0.11; Co(s) -0.83 -2.24 -0.04; Co(s) 2.24 0.80 0.01; Co(s) -3.96 0.79 0.04"}}, "doubts": ["Some of these results are doubtful; see the notes after them."], "notes_on_the_results": {"doubts": ["CoI* has a moment, but r²SCAN+rVV10 would make the whole slab a magnet. So that method ran without spin, and its energy includes rev-vdW-DF2's change with spin, of -0.08 eV.", "Co* has a moment, but r²SCAN+rVV10 would make the whole slab a magnet. So that method ran without spin, and its energy includes rev-vdW-DF2's change with spin, of -0.08 eV.", "The top has a moment, but r²SCAN+rVV10 would make the whole slab a magnet. So that method ran without spin, and its energy includes rev-vdW-DF2's change with spin, of -0.10 eV."]}, "run_times": ["a search for a fragment's poses with the learned potential PET-MAD (98 atoms): 180 s on 16 vCPUs (AMD EPYC).", "a search for a step's saddles with the learned potential PET-MAD (98 atoms): 1,727 s on 16 vCPUs (AMD EPYC).", "rev-vdW-DF2 search for a saddle and its ends in our DFT code, with the learned potential PET-MAD choosing the steps (98 atoms): 2,023 s on 16 vCPUs (AMD EPYC).", "rev-vdW-DF2 relaxation of a slab in our DFT code (96 atoms): 26 s on 16 vCPUs (AMD EPYC).", "rev-vdW-DF2 single point on a slab in our DFT code, with a search for lower electronic states, 4 runs (96 to 98 atoms): 20 to 363 s each on 16 vCPUs (AMD EPYC).", "r²SCAN+rVV10 single point on a slab in our DFT code, with a search for lower electronic states, 2 runs (96 to 98 atoms): 140 to 307 s each on 16 vCPUs (AMD EPYC).", "optB88-vdW single point on a slab in our DFT code, with a search for lower electronic states, 2 runs (96 to 98 atoms): 38 to 1,610 s each on 16 vCPUs (AMD EPYC).", "RPBE single point on a slab in our DFT code, with a search for lower electronic states, 2 runs (96 to 98 atoms): 33 to 1,191 s each on 16 vCPUs (AMD EPYC).", "searches for saddles and their ends with a learned potential, and not DFT (98 atoms): 16 s on one shared H100.", "rev-vdW-DF2 force constants of an adsorbate by finite differences in our DFT code (98 atoms): 285 s on 16 vCPUs (AMD EPYC)."]}